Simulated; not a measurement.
{"formula": "Sn2P2Se6", "space_group": "P2_1/c", "property": "relaxed structure and ground state", "method": {"name": "r²SCAN+D4", "program": "dft", "in_general": "The crystal is relaxed with density functional theory in a plane-wave PAW code, using r²SCAN+D4, with spin. That is r²SCAN, a meta-GGA functional, with the D4 correction for dispersion forces. DFT starts from a learned potential's guess (PET-MAD or PET-OMat) where that lies near the starting structure, and from the starting structure too where the guess goes far. A few collinear magnetic orders are tried wherever a moment survives, and the relaxation keeps the starting symmetry unless such an order lowers it. All this is at 0 K, for perfectly ordered crystals, without zero-point energy, spin–orbit coupling or a Hubbard U. D4 adds an attraction between pairs of atoms, whose strength goes by their elements, their numbers of neighbours and their estimated charges, and a term for triples. For many elements the pairs' strength can change abruptly with the number of neighbours, which put steps of up to 40 meV per atom in the energies of their measured crystals as we scaled the cells. Such steps turned up with Be, Na, Mg, K, Ca, Cr, Mn, Fe, Co, Ni, Rb, Sr, Tc, Ru, Pd, In, Sn, Cs, Ba, Eu, Re, Os, Tl and Pb, though seldom with some of them. Smaller ones, of up to about 7 meV per atom, also turned up with some of the other elements, most often Mo and W."}, "notes": ["The dispersion term of r²SCAN+D4 can change abruptly with an atom's number of neighbours. As we scaled measured crystals' cells, this put steps of up to 7 meV per atom in the energies of some with Sn. We didn't check this crystal or its elements' references for such a step. One could make its cell and energy wrong.", "Its formula, as written here, counts as 2 formula units."], "caution": "Some of these results are doubtful; see the notes after them.", "structure": {"cell": {"a": 6.887, "b": 7.743, "c": 11.995, "beta": 124.33}, "sites": [["Sn", "4e", 0.2484, 0.1356, 0.2911], ["P", "4e", 0.1206, 0.6053, 0.0677], ["Se", "4e", 0.1066, 0.1902, 0.9426], ["Se", "4e", 0.2914, 0.6978, 0.968], ["Se", "4e", 0.372, 0.0051, 0.7666]], "relaxed_in": "r²SCAN+D4", "starting_structure": "a measured one from the Crystallography Open Database", "before_relaxation": {"space_group": "P2_1/c", "cell": {"a": 6.81, "b": 7.679, "c": 11.706, "beta": 124.47}, "sites": [["Sn", "4e", 0.2158, 0.1251, 0.254], ["P", "4e", 0.1249, 0.6062, 0.0649], ["Se", "4e", 0.1083, 0.1916, 0.944], ["Se", "4e", 0.2862, 0.6979, 0.9585], ["Se", "4e", 0.3787, 0.0075, 0.7693]]}}, "values": {"volume_Å3_per_atom": 26.41, "density_g_per_cm3": 4.86, "formation_energy_eV_per_atom": -0.295, "band_gap_eV": 1.45, "least_direct_gap_eV": 1.6, "magnetic_order": "none"}, "measured": ["Measured at an unlisted temperature: a = 6.810 Å, b = 7.679 Å, c = 11.706 Å and β = 124.47° (Soviet Physics, Crystallography 33, 761, 1988; COD 1540830). The relaxed volume is 4.7% larger. In the measured cell, the relaxed fractional coordinates put the farthest atom 0.37 Å from its measured place."], "notes_on_the_results": {"notes": ["Relaxed Sn₂P₂Se₆ (its formula unit is taken as SnPSe₃): space group P2_1/c, 20 atoms in the primitive cell, 26.41 Å³ per atom, 4.86 g/cm³", "Neighbours: Sn has 7 Se at 2.84 to 3.53 Å [1 more Se at 3.74 Å]. P has 3 Se (2 at 2.18 and 1 at 2.22 Å) and 1 P at 2.24 Å. Se1 has 1 P at 2.18 Å and 1 Sn at 2.84 Å (P–Se–Sn 97°). Se2 has 1 P at 2.22 Å and 3 Sn (1 at 2.88, 1 at 3.25 and 1 at 3.48 Å). Se3 has 1 P at 2.18 Å and 2 Sn at 2.97 and 3.25 Å. The shortest Sn–P distance is 3.68 Å.", "DFT ends in this structure from the starting structure. From a learned potential's guess it ends in another form, which isn't clearly lower.", "Formation energy: −0.295 eV per atom, from grey Sn (space group Fd-3m), black P (space group Cmce; measured enthalpies usually start from red P or else from white P, which lies higher) and trigonal Se (space group P3_121).", "Magnetism: no moments survive from a start with parallel spins.", "Band gap (r²SCAN+D4): 1.45 eV, indirect, from a point near k = (0, 0.29, 0) to a point near k = (0.45, 0, −0.85). The least direct gap is 1.60 eV, at a point near k = (0.44, 0, −0.76). Here k is in the reciprocal axes of the conventional cell."]}, "run_times": {"this_calculation": ["r²SCAN+D4 single point, 2 runs (20 atoms): 13 s (24 k-points, spin-polarised) and 14 s (72 k-points) on 16 vCPUs (Intel Xeon).", "r²SCAN+D4 single point (20 atoms, 24 k-points, spin-polarised): 48 s on 4 vCPUs (AMD EPYC).", "r²SCAN+D4 relaxation, 4 runs (20 atoms): from 13 s (72 k-points, 2 steps) to 20 s (24 k-points, 10 steps) on 16 vCPUs, summing to 66 s.", "r²SCAN+D4 single point with band energies, 3 runs (20 atoms, 24 k-points): from 12 s (bands at 34 k-points) to 15 s (bands at 55 k-points) on 16 vCPUs (Intel Xeon), summing to 39 s.", "r²SCAN+D4 single point with band energies (20 atoms, 24 k-points, bands at 10 k-points): 21 s on 4 vCPUs (AMD EPYC).", "Together these used 40 vCPU-minutes."]}}